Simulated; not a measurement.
{"formula": "CuAs2O4", "space_group": "P4_2/mbc", "property": "electric field gradients and quadrupole couplings", "method": {"name": "r²SCAN", "program": "dft", "known_error": "In our tests on 74 crystals, none a known magnet or with a U, 83 quadrupole couplings lay typically 10% from the measured ones, but small ones can be far off, and in four salts with nearly degenerate d orbitals Fe's Mössbauer splittings were mostly 1.6 to 3 times too large."}, "notes": ["The gradients are for atoms at rest. Vzz is the tensor's principal value of largest size. A coupling is the size of eQVzz/h, for the isotope's tabulated quadrupole moment Q (Stone, IAEA, INDC(NDS)-0833, 2021). A site's number counts its element's sites in the structure's order.", "The gradients are those of the magnetic state, whose order, uneven filling of the orbitals or slight distortion can give a site a gradient or an asymmetry that the structure's symmetry forbids. Where it makes a site's atoms differ, the largest is given. An NQR line leaves out the hyperfine field of that order, which would split it.", "The remaining notes are on the crystal's structure and ground state.", "r²SCAN can choose the wrong magnetic order, or give one to a crystal that really has none."], "caution": "The crystal's structure or ground state is in some doubt; see the notes after the results.", "structure": {"cell": {"a": 8.683, "c": 5.543}, "sites": [["Cu", "4d", 0, 0.5, 0.25], ["As", "8h", 0.1587, 0.2035, 0], ["O", "8g", 0.2047, 0.7047, 0.25], ["O", "8h", 0.1222, 0.4039, 0]], "relaxed_in": "r²SCAN", "starting_structure": "a measured one from the Crystallography Open Database"}, "values": {"sites": {"Cu": {"Vzz_1e21_V_per_m2": -12.8, "asymmetry": 0.11, "Vzz_axis": "at right angles to c", "isotope": "63Cu", "quadrupole_coupling_size_MHz": 68.0, "highest_NQR_line_MHz": 34.1}, "As": {"Vzz_1e21_V_per_m2": -26.6, "asymmetry": 0.01, "isotope": "75As", "quadrupole_coupling_size_MHz": 200, "highest_NQR_line_MHz": 100}, "O1": {"Vzz_1e21_V_per_m2": 12.6, "asymmetry": 0.62, "isotope": "17O", "quadrupole_coupling_size_MHz": 7.77, "highest_NQR_line_MHz": 2.19}, "O2": {"Vzz_1e21_V_per_m2": 9.15, "asymmetry": 0.46, "isotope": "17O", "quadrupole_coupling_size_MHz": 5.67, "highest_NQR_line_MHz": 1.64}}}, "ground_state": {"method": "r²SCAN", "program": "dft", "energy_above_hull_meV_per_atom": 0, "magnetic_order": "ferromagnetic"}, "notes_on_the_results": {"notes": ["Among the atoms of Cu, Vzz lies along 2 different directions.", "By Löwdin's projections, Cu's d orbitals hold 9.28 electrons, and dxy + dx²−y² − (dxz + dyz)/2 − dz² is −0.62, with z along the axis of Vzz. These counts move charge from anions to cations, so they compare only between sites with like neighbours, and to about 0.03 electron. A positive imbalance makes Vzz more positive, but uneven p orbitals, which aren't counted, often outweigh it.", "The remaining notes are on the crystal's structure and ground state.", "Without a U, the gap in r²SCAN of a compound with moments on an open d shell can be several times too narrow."]}, "run_times": {"this_property": ["r²SCAN single point with electric field gradients (28 atoms, 128 k-points, spin-polarised): 37 s on 16 vCPUs (AMD EPYC).", "r²SCAN single point (28 atoms, 128 k-points, spin-polarised): 42 s on 16 vCPUs (AMD EPYC).", "Together these used 21 vCPU-minutes."]}}